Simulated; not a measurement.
{"formula": "ScAuSn", "space_group": "F-43m", "property": "point defect", "of": {"defect": "Cr on Sc's site"}, "method": {"name": "DD-RSH-CAM supercell at one k-point, with the atoms held where r²SCAN left them after a search in PBEsol, and corrected for its size", "program": "VASP 6.6.1, with our DFT code for the band gap and the permittivities, and pydefect 0.10.1 for the correction", "known_error": "Only four levels of V to Ni in semiconductors were checked, which were 0.5 eV from measured ones on average and up to 1.2."}, "notes": ["VASP then ran DD-RSH-CAM on six of the defect's structures and on the perfect cell, with the atoms held. Those are the states that were stable in r²SCAN or might become so, with any other spin that lay lowest in PBEsol but that neither of the two could hold, and the hybrid hasn't tested any other charge. The valence-band top is the perfect cell's highest level, moved by r²SCAN's step from its k-point to the true top, and the gap of 0.1 eV is DD-RSH-CAM's by our DFT code. These values leave out spin–orbit coupling, which narrows the ground state's gap by 0.14 eV. DD-RSH-CAM's share of exact exchange falls from 100% at short range to 6% at long range, which is the inverse of the crystal's electronic permittivity, and is half way between at 0.4 Å. Where a band edge is made of d levels whose shell isn't full, DD-RSH-CAM's gap can be far too wide: by 1 to 3 eV in the monoxides from MnO to NiO (Liu et al., 2020, J. Phys.: Condens. Matter 32, 015502). In our tests it is 0.7 eV too wide in TiO₂, whose shell is empty, and in LiCoO₂, whose cobalt has no moment, it is 6.5 eV where HSE06 gives 4.2.", "The remaining notes are on the crystal's structure and ground state.", "In an intermetallic compound, boride, carbide or silicide of a transition metal, the gap in r²SCAN can be too wide as well as too narrow.", "With spin–orbit coupling a gap in r²SCAN is usually too narrow, so it needn't be nearer the real one than the gap without."], "caution": "Some of these results are doubtful; see the notes after them.", "values": {}, "structure": {"cell": {"a": 6.464}, "sites": [["Sc", "4a", 0, 0, 0], ["Au", "4c", 0.25, 0.25, 0.25], ["Sn", "4b", 0.5, 0.5, 0.5]], "relaxed_in": "r²SCAN", "starting_structure": "a measured one from the Crystallography Open Database"}, "ground_state": {"method": "r²SCAN", "program": "our DFT code", "energy_above_hull_meV_per_atom": 0, "magnetic_order": "none"}, "notes_on_the_results": {"notes": ["Charges from +3 to −3 were calculated, in a supercell of 48 atoms whose images lie 11.2 Å apart. There, at one mean-value k-point, away from Γ, VASP relaxed 38 defect structures with PBEsol, and then, with r²SCAN, the best at each charge that the defect held. A relaxation stops, often at its first step in the second functional, once it is predicted to gain under 4 meV more in the first or 8 meV in the second, and that gain is counted. One that runs out of steps may have up to 50 meV left. The size correction (after Kumagai and Oba) uses a static permittivity of 19.9.", "Its levels in DD-RSH-CAM aren't settled, since not every run finished soundly.", "Counting from the valence-band top, the study from r²SCAN's energies, in HSE06's gap of 0.3 eV, has (0/−1) at 0.07 eV. That puts (0/−1) 0.24 eV below HSE06's conduction-band bottom.", "These further numbers aren't settled. By DD-RSH-CAM's own states, at +3, +1, −2 and −3, (+1/−2) lies 0.05 eV below the conduction-band bottom."]}, "run_times": {"this_property": ["Our DFT code, r²SCAN DFPT permittivity and Born charges with their ground state (3 atoms, 7×7×7 k-mesh, further k-points of its own for the field's response): 13 s on 4 vCPUs (AMD EPYC).", "Our DFT code, RPA@r²SCAN dielectric matrix at one q-point with its ground state (3 atoms, 2×2×2 k-mesh, 606 empty bands, 150 eV screening cutoff): 5 s on 4 vCPUs (AMD EPYC).", "Our DFT code, DD-RSH-CAM single point (3 atoms, 6×6×6 k-mesh): 14 s on 16 vCPUs (AMD EPYC).", "Our DFT code, DD-RSH-CAM's screened stand-in single point with band energies (3 atoms, 6×6×6 k-mesh, bands at 1 k-point): 19 s on 16 vCPUs (AMD EPYC).", "Our DFT code, r²SCAN single point (3 atoms, 5×5×5 k-mesh): 7 s on 4 vCPUs (AMD EPYC).", "Our DFT code, HSE06 single point with band energies (3 atoms, 6×6×6 k-mesh, bands at 1 k-point): 11 s on 16 vCPUs (AMD EPYC).", "Our DFT code, r²SCAN single point with band energies (3 atoms, 7×7×7 k-mesh, bands at 4 k-points): 8 s on 4 vCPUs (AMD EPYC).", "Our DFT code, r²SCAN DFPT Γ-point phonons, permittivity and Born charges with their ground state (3 atoms, 7×7×7 k-mesh, further k-points of its own for the field's response): 19 s on 4 vCPUs (AMD EPYC).", "pydefect, finite-size charge corrections, 46 runs: 2 to 3 s each on 4 vCPUs, summing to 1.7 min.", "Its runs, timed or not, include those on the perfect crystal, and the semilocal search for the defect's structures."]}}